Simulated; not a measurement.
{"title": "Diffusion of Cd through Nb₂N, by Nb vacancies", "series": ["Cd in conducting nitrides, on a metal's site", "Guests in Nb₂N, on the Nb site"], "method": "Plane-wave PAW DFT in our DFT code, in a neutral periodic cell of the ideal crystal, of fixed size, at 0 K, with no zero-point energy or spin–orbit coupling. The learned potential PET-OMat-S 1.0 proposed starting structures, and gives none of the values. r²SCAN relaxed them with quicker settings: a 2×2×2 k-mesh, a smearing of 0.2 eV, coarser grids, larger cores for a host's late metals, and plane waves that fade out around 390 eV. r²SCAN's energies are single points at those structures, on a 6×6×6 mesh (interpolated from a coarser one) with that cutoff at 510 eV and a search for lower electronic and magnetic states, and are extrapolated from a smearing of 0.1 eV to none. PBEsol, RPBE and optB86b-vdW gave single points on the coarse mesh, with spin only where r²SCAN has moments and with those structures stretched to each one's own lattice, and take r²SCAN's correction for the mesh.", "search": "The potential found 24 forms and tried 104 paths between them. r²SCAN then made 19 relaxations, screened the saddles that could matter by single points, and made 24 climbing-image elastic bands, from bent starts. No saddle's vibrations were calculated. The search allows one vacancy, within 5.5 Å of the guest, and at most one host atom on a wrong site, so it leaves out clusters of vacancies. This is diffusion through the perfect lattice, while in a real film grain boundaries are often much faster.", "definitions": "The migration barrier is the highest saddle of the lowest path found on which the guest can travel without end, over the defect's lowest form. The pair has to travel as a whole, so the vacancy must also get round the guest, or leave it and come back. A binding energy is positive where the two attract. The activation energies are the highest saddle over the lone guest on its site, with and without the cost of making the vacancy, and hold at low temperature while few guests are paired. But where a vacancy costs less than the binding energy, most guests on these sites are paired in equilibrium, so the one with equilibrium vacancies counts from the pair, and equals the migration barrier. Clusters aren't allowed for. A guest that prefers another sort of site has to pay that difference too. A removed host atom goes to a reservoir at either of two limits. Each is where the host meets that pure element (body-centred cubic Nb; N₂ gas) or, if that comes first, where the other element's vacancies cost nothing. Each method has its own limits, which are named as in r²SCAN. These are outer bounds, which ignore antisites, the host's other compounds and any that the guest would form. A relaxation volume is by how much the defect would swell the crystal at a fixed shape (which the bulk modulus also assumes), and directions are on the conventional cell's three axes.", "known_errors": "Against measurements, the main method's activation energies with equilibrium vacancies, taken at a pure element's chemical potential or midway between the two and not at these records' narrower limits, were 51% off on average (2.25 eV, and at worst 101% too high, for Mo in MoSi₂) for 10 cases in TiC, ZrC, NbC, NiAl, MoSi₂, TiSi₂, CoSi₂ and TiN, and 9 were too high. That misses our mark for the values. The other functionals erred alike. The cell's size and the search's limits explain a part. The rest, which wasn't tested, is probably that real samples are off stoichiometry, and diffuse by clusters of defects or along boundaries. So diffusion in a real film may be many decades faster. The barrier wasn't checked apart from the other terms. In tests, a final mesh 1.6 times as dense moved 9 barriers by 0.01 eV on average (0.4% of their size, and 0.03 eV at most), and 21 vacancies' formation energies by 0.03 eV on average (1.4% of their size, and 0.13 eV at most). Cells of twice the size moved 14 barriers by 0.09 eV on average (3.0% of their size, and 0.39 eV at most), and 12 vacancies' formation energies by 0.07 eV on average (2.3% of their size, and 0.29 eV at most). VASP in our DFT code's place moved 7 barriers by 0.01 eV on average (0.3% of their size, and 0.02 eV at most), and 4 vacancies' formation energies by 0.01 eV on average (0.3% of their size, and 0.02 eV at most). The search can miss a lower path or form. Of 53 routes that a test searched again, twice as hard and with other potentials, 4 ended with a saddle or a resting form over 0.1 eV lower, and 2 with one that much higher, by up to 23% of the barrier. Binding energies are less sure in proportion. The denser mesh moved 7 of them by 0.03 eV on average (9% of their size, and 0.06 eV at most), and the larger cells moved 10 by 0.04 eV (10%, and 0.14 eV at most).", "host": {"name": "Nb₂N", "structure": "ε-Fe₂N type, a hexagonal metal with half its octahedral holes filled", "space_group": "P-31m (162)", "r²SCAN lattice constants, Å": [5.304, 5.304, 4.977], "r²SCAN bulk modulus, GPa": 270, "supercell": "108 sites, at least 11.72 Å from their images", "formation energy, eV per atom": {"r²SCAN": -1.05, "PBEsol": -1.07, "RPBE": -0.81, "optB86b-vdW": -1.05}, "r²SCAN mean Bader charges, e": {"Nb": 0.89, "N": -1.78}, "r²SCAN chemical potentials, in eV from the pure elements'": {"Nb-rich": {"Nb": 0.0, "N": -3.15}, "N-rich": {"Nb": -1.58, "N": 0.0}}}, "values": {"migration barrier, eV": {"r²SCAN": 3.4, "PBEsol": 3.44, "RPBE": 3.26, "optB86b-vdW": 3.35}, "vacancy's formation energy, eV": {"against pure Nb": {"r²SCAN": 2.93, "PBEsol": 3.18, "RPBE": 2.66, "optB86b-vdW": 3.1}, "Nb-rich": {"r²SCAN": 2.93, "PBEsol": 3.18, "RPBE": 2.66, "optB86b-vdW": 3.1}, "N-rich": {"r²SCAN": 1.35, "PBEsol": 1.58, "RPBE": 1.44, "optB86b-vdW": 1.52}}, "activation energy with equilibrium vacancies, eV": {"Nb-rich": {"r²SCAN": 5.99, "PBEsol": 6.26, "RPBE": 5.56, "optB86b-vdW": 6.07}, "N-rich": {"r²SCAN": 4.41, "PBEsol": 4.65, "RPBE": 4.34, "optB86b-vdW": 4.49}}, "binding energy of the lowest pair, eV": {"r²SCAN": 0.34, "PBEsol": 0.36, "RPBE": 0.36, "optB86b-vdW": 0.38}, "activation energy at a fixed concentration of vacancies, eV": {"r²SCAN": 3.06, "PBEsol": 3.07, "RPBE": 2.9, "optB86b-vdW": 2.97}, "r²SCAN binding energy of a pair 4.98 Å apart, partly with the quicker settings, eV": 0.0, "the path's highest hop that moves the guest": {"in which": "the guest moves 2.78 Å", "its top over the lowest pair, eV": {"r²SCAN": 0.93, "PBEsol": 0.92, "RPBE": 0.84, "optB86b-vdW": 0.9}}, "directions": "That barrier is for travel within the (0 0 1) plane or any equivalent. A vacancy that goes further than 5.5 Å from the guest wasn't tried, and might open more directions at that barrier.", "migration barrier in all three dimensions (an upper bound), eV": {"r²SCAN": 3.84, "PBEsol": 3.81, "RPBE": 3.67, "optB86b-vdW": 3.72}, "agreement": "r²SCAN, PBEsol, RPBE and optB86b-vdW put the migration barrier from 3.26 to 3.44 eV, a spread of 5% of r²SCAN's value."}, "rates": {"about": "Each is log₁₀ of a rate in s⁻¹, as ν exp(−E/kT) with that functional's energy. ν is 4.3 THz, the frequency in a sine-shaped well of the limiting hop's r²SCAN height, length and mass. That leaves out the entropy and the number of equivalent hops, which can add two or more decades, and an error of 0.1 eV is 0.75 decades at 400 °C.", "one pair's passages over the highest saddle": {"100 °C": {"r²SCAN": -33.3, "PBEsol": -33.8, "RPBE": -31.4, "optB86b-vdW": -32.6}, "400 °C": {"r²SCAN": -12.8, "PBEsol": -13.1, "RPBE": -11.8, "optB86b-vdW": -12.5}, "800 °C": {"r²SCAN": -3.3, "PBEsol": -3.5, "RPBE": -2.7, "optB86b-vdW": -3.1}}}, "the lowest form, in r²SCAN": {"form": "The guest is on a site of Nb, 0.39 Å from its centre. Empty site: Nb (2.6 Å from the guest).", "guest's nearest atoms' distances, Å": {"N": [2.35, 2.44, 2.44], "Nb": [2.88, 2.88, 2.9, 2.9]}, "guest's Bader charge, e": 0.15, "guest's Bader volume, Å³": 18.3, "guest's moment, μB": 0.0, "relaxation volume, Å³": -1.0, "atoms around the guest (x y z from it, Å)": "N -1.05 1.82 1.04; N 1.76 0.17 -1.68; N -1.03 -1.44 -1.68; Nb 0.79 1.71 2.18; Nb -1.88 0.17 2.18; Nb 2.54 -1.36 -0.33; Nb -0.09 -2.88 -0.33; Nb 2.54 1.67 -0.34; Nb -2.71 -1.36 -0.34; Nb 0.79 -1.36 -2.81; Nb -0.10 3.21 -0.30; Nb -2.73 1.69 -0.30; Nb 0.81 1.67 -2.85; Nb -1.85 0.13 -2.85; N 1.68 -2.91 0.87"}, "the highest saddle, in r²SCAN": {"on a hop in which": "an atom of Nb moves 2.95 Å", "that atom's nearest atoms' distances, Å": {"N": [2.0, 2.46, 2.58]}, "guest's nearest atoms' distances, Å": {"N": [2.32, 2.35, 2.5], "Nb": [2.77, 2.93, 2.98, 3.0, 3.0]}, "guest's Bader charge, e": -0.01, "guest's Bader volume, Å³": 17.3, "guest's moment, μB": 0.0, "relaxation volume, Å³": 2.2, "atoms around the guest (x y z from it, Å)": "N -0.91 1.72 1.26; N -0.88 -1.62 -1.45; N 1.86 -0.03 -1.66; Nb 2.77 -0.08 0.12; Nb -1.72 0.05 2.38; Nb 0.98 -1.52 2.37; Nb -2.58 -1.52 -0.11; Nb 0.89 1.54 2.42; Nb 0.08 -3.02 -0.13; Nb -2.59 1.57 -0.06; Nb 0.10 3.07 -0.10; Nb -1.70 -0.03 -2.63; Nb 0.95 1.56 -2.59; Nb 0.91 -1.53 -2.65"}, "path": {"about": "Energies here are r²SCAN's with the quicker settings, over form A, which is the lowest with the final ones. These hops can be repeated without end, and each round advances the guest by 2.65 Å along [1 1 0] on average.", "forms": {"A": {"energy, eV": 0.0, "form": "The guest is on a site of Nb, 0.39 Å from its centre. Empty site: Nb (2.6 Å from the guest)."}, "B": {"energy, eV": 0.41, "form": "The guest is on a site of Nb, 0.15 Å from its centre. Empty site: Nb (4.2 Å from the guest)."}, "C": {"energy, eV": 0.36, "form": "The guest is on a site of Nb, 0.14 Å from its centre. Empty site: Nb (5.3 Å from the guest)."}, "D": {"energy, eV": 0.25, "form": "The guest is on a site of Nb, 0.22 Å from its centre. Empty site: Nb (2.9 Å from the guest)."}, "E": {"energy, eV": 0.3, "form": "The guest is on a site of Nb, 0.21 Å from its centre. Empty site: Nb (2.9 Å from the guest)."}}, "hops": [{"from": "A", "to": "B", "in which": "an atom of Nb moves 2.99 Å", "top, eV": 3.29}, {"from": "B", "to": "C", "in which": "an atom of Nb moves 2.89 Å", "top, eV": 3.23}, {"from": "C", "to": "D", "in which": "an atom of Nb moves 2.97 Å", "top, eV": 3.35}, {"from": "D", "to": "E", "in which": "an atom of Nb moves 2.95 Å", "top, eV": 3.39}, {"from": "E", "to": "D", "in which": "the guest moves 2.78 Å", "top, eV": 0.95}, {"from": "D", "to": "C", "in which": "an atom of Nb moves 2.97 Å", "top, eV": 3.35}, {"from": "C", "to": "B", "in which": "an atom of Nb moves 2.89 Å", "top, eV": 3.23}, {"from": "B", "to": "A", "in which": "an atom of Nb moves 2.99 Å", "top, eV": 3.29}]}, "run_times": ["r²SCAN relaxation of the perfect supercell, in our DFT code (108 atoms): 61 s on 16 vCPUs (AMD EPYC).", "r²SCAN single points at the full cutoff, on the fine mesh with a search for lower electronic states, and on the coarse mesh, in our DFT code, 2 runs (107 to 108 atoms): 606 to 679 s each on 16 vCPUs (AMD EPYC).", "single points in PBEsol, RPBE, optB86b-vdW, in our DFT code, 2 runs (107 to 108 atoms): 134 to 146 s each on 8 vCPUs (AMD EPYC).", "relaxations of a reference crystal or molecule in each functional, in our DFT code, 8 runs (1 to 9 atoms): 7 to 87 s each on 8 vCPUs (AMD EPYC).", "a search for forms and paths with the learned potential PET-OMat-S 1.0, which only proposes structures (107 atoms): 904 s on 8 vCPUs (AMD EPYC).", "a stretch of the search for the lowest path, which is many r²SCAN relaxations and elastic bands, in our DFT code (107 atoms): 375 s on one H100.", "r²SCAN single points at the full cutoff, on the fine mesh with a search for lower electronic states, and on the coarse mesh, in our DFT code, 9 runs (107 to 108 atoms): 31 to 38 s each on one H100.", "single points in PBEsol, RPBE, optB86b-vdW, in our DFT code, 2 runs (107 to 108 atoms): 10 to 44 s each on one H100.", "a search for single sites' forms with the learned potential PET-OMat-S 1.0, which only proposes structures, 2 runs (107 to 108 atoms): 47 to 229 s each on 4 vCPUs (Intel Xeon).", "r²SCAN relaxations of one site, in our DFT code, 2 runs (107 to 108 atoms): 119 to 442 s each on 8 vCPUs (AMD EPYC, AMD EPYC 9755)."]}